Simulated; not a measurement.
{"formula": "Mg4GaAl", "space_group": "Amm2", "property": "optical response and colour of a metal", "method": {"name": "r²SCAN", "program": "dft", "known_error": "In our tests on 21 metals, its reflectance near 633 nm missed the measured one by 4 percentage points in the median, but by 19 to 28 in copper, TiN and AuAl₂, and in an earlier test by 38 in VN."}, "notes": ["The spectrum is that of independent particles, without local fields or spin–orbit coupling. The free electrons' damping isn't calculated, but taken as 0.1 eV. The transitions between bands are smeared by 0.1 eV, and their lifetimes, which would smooth peaks and dips, are left out.", "A reflectance is a flat surface's at normal incidence, and the colour is that of its mirror reflection in daylight. They and ε are means over polarisations. The film is free-standing and has that mean ε, and the sunlight is AM1.5G. The sphere is far smaller than the wavelength, and a value for a range is a mean over photon energy.", "The lowest plasmon is taken as the first energy at which ε₁ rises through zero with an ε₂ under 2, or under 5 if that zero is sharp. The strongest peak of energy loss can lie far higher. Over 8 eV ε₁ often grazes zero, so the plasmon can be many eV wide, and another zero could have counted. Its energy hasn't been tested against measurement."], "structure": {"cell": {"a": 4.313, "b": 4.286, "c": 12.899}, "sites": [["Mg", "2a", 0, 0, 0], ["Mg", "2a", 0, 0, 0.3255], ["Mg", "2b", 0.5, 0, 0.1572], ["Mg", "2b", 0.5, 0, 0.83], ["Ga", "2a", 0, 0, 0.659], ["Al", "2b", 0.5, 0, 0.4966]], "relaxed_in": "r²SCAN", "starting_structure": "a calculated one from the Alexandria database"}, "values": {"unscreened_plasma_energy_of_free_electrons_eV": 7.7, "least_unscreened_plasma_energy_over_polarisations_eV": 7.46, "polarisation_of_plasmon_and_onset": "none, as they are those of the mean ε", "lowest_plasmon_eV": 12.51, "interband_onset_eV": null, "reflectance_percent": {"450 nm": 86, "550 nm": 85, "633 nm": 85, "650 nm": 85}, "permittivity_at_633_nm": {"ε1": -37, "ε2": 23}, "interband_ε2": {"0.5 eV": 108, "0.75 eV": 73, "1 eV": 58, "1.25 eV": 41, "1.5 eV": 45, "2 eV": 20, "3 eV": 5.8, "5 eV": 1.1}, "plasmonic_quality_−ε1/ε2_at_633_nm": 1.6, "colour_CIELAB": {"L*": 94, "a*": 0, "b*": 0, "C*": 1}, "sunlight_absorbed_by_an_opaque_piece_percent": 16, "daylight_through_a_10_nm_film_percent": 14, "width_of_hyperbolic_range_eV": 0.0, "absorption_of_a_small_sphere_in_water_um2_per_um3": {"400 to 700 nm": 5.3, "700 to 1350 nm": 1.9}, "mean_interband_ε2_from_800_to_2500_nm": 61}, "ground_state": {"method": "r²SCAN", "program": "dft", "energy_above_hull_meV_per_atom": 64, "magnetic_order": "none"}, "notes_on_the_results": {"notes": ["The free electrons' plasma energy is 7.70 eV (7.8 along a, 7.5 along b and 7.9 along c). With the transitions between bands, the lowest plasmon lies at 12.51 eV, where the mean ε₁ rises through zero and ε₂, with the free electrons' part, is 0.07.", "The mean ε₂ of the transitions between bands is already over 1 at 0.3 eV, the lowest energy that is looked at, so no onset is given. A clear window, in which it stays under 1 just above the plasmon, is looked for only where the plasmon lies under 5 eV.", "At 633 nm, depending on the polarisation, it reflects 85% along a, 82% along b and 89% along c, a contrast of 7 points.", "The absorption of a small sphere of it in water has no strong, clear peak between 0.5 and 5 eV, but rises to 103 μm² per μm³ by 5 eV. The sphere's plasmon needs ε₁ near −3.5 and a small ε₂.", "The remaining notes are on the crystal's structure and ground state.", "The crystal's relaxation began in space group Pm with 6 atoms in the primitive cell, and ended within 0.03 Å of the higher symmetry of space group Amm2."]}, "run_times": {"this_property": ["r²SCAN single point with independent-particle optics (6 atoms, 480 k-points, 240-point k-mesh for the optics, 66 bands, k·p interpolation between the k-points): 63 s on 4 vCPUs (AMD EPYC)."]}}